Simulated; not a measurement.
{"formula": "ScIr4ZnGa2", "space_group": "P4/mmm", "property": "orbital make-up of the electronic states", "method": {"name": "r²SCAN, with Löwdin's projections of the states", "program": "our DFT code", "known_error": "In our tests on 61 crystals, our DFT code and VASP agreed within 0.05 eV on a centre and 1 point on a share nine times in ten, but another choice of orbitals often changes a share by 10 to 60% of itself, and typically moves a centre by 0.1 eV, or by 0.3 for an early metal's d and 0.7 for a metal's p."}, "notes": ["Our DFT code projects the states on free atoms' orbitals, made orthogonal by Löwdin's method, and our own script averages over energy, so counts and shares are approximate.", "A shell's centre is the mean energy of the middle 80% of its filled states, over all its element's atoms, and its marks are the means around their 10% and 90% points. Its count includes its share of the bonds, so a formally empty shell has one too.", "In our tests against measurement (in arXiv:1505.05245 and arXiv:2007.11150), r²SCAN put the d states of Zn and Cd 1.6 to 3.2 eV too high.", "Energies are from the Fermi level, and states are counted down to −12 eV, or −17 for Sc 3d, Zn 3d, Ga 4s and Ga 4p. A shell may have gaps between its marks, so its centre is a mean and needn't be a level. Weight in a distant band can pull a mark far out, and the centre too.", "Densities of states are of both spins, and are converged to about 5%, except beside narrow peaks and in dips. Those at the Fermi level are averaged over about 0.1 eV, so beside a steep edge they take in its tail.", "The rest of the states lies in shells that aren't named, such as most elements' outer s, or in no orbital, as between the atoms. Most metals' empty p shells aren't projected on, so their neighbours' counts and shares take in part of that weight.", "The d shell of Sc is wide enough to take in part of the neighbours' states, so its weight in the filled states and at the Fermi level can be too high.", "These states are calculated without spin–orbit coupling, which would split Ir 5d."], "structure": {"cell": {"a": 4.313, "c": 6.144}, "sites": [["Sc", "1a", 0, 0, 0], ["Ir", "4i", 0, 0.5, 0.26], ["Zn", "1d", 0.5, 0.5, 0.5], ["Ga", "1b", 0, 0, 0.5], ["Ga", "1c", 0.5, 0.5, 0]], "relaxed_in": "r²SCAN", "starting_structure": "a calculated one from the Open Quantum Materials Database"}, "values": {"filled_shells": {"Sc 3d": {"electrons_per_atom": 1.9, "centre_eV": -3.24, "lower_mark_eV": -6.4, "upper_mark_eV": -1.1}, "Ir 5d": {"electrons_per_atom": 8.2, "centre_eV": -2.99, "lower_mark_eV": -5.5, "upper_mark_eV": -1.2}, "Zn 3d": {"electrons_per_atom": 9.9, "centre_eV": -7.32, "lower_mark_eV": -7.6, "upper_mark_eV": -5.9}, "Ga 4s": {"electrons_per_atom": 1.2, "centre_eV": -7.98, "lower_mark_eV": -9.9, "upper_mark_eV": -3.2}, "Ga 4p": {"electrons_per_atom": 2.4, "centre_eV": -4.5, "lower_mark_eV": -7.6, "upper_mark_eV": -1.5}}, "states_at_the_fermi_level_per_eV_per_atom": 0.16, "mean_states_per_eV_per_atom_in_ranges_from_the_fermi_level": {"−1.5 to 0 eV": 0.55, "−0.3 to 0 eV": 0.18, "0 to 0.3 eV": 0.16, "0 to 1.5 eV": 0.36}, "shares_at_the_fermi_level_percent": {"Ir 5d": 62, "Ga 4p": 12, "Sc 3d": 10, "Ga 4s": 3, "Zn 3d": 1, "the rest": 12}, "states_at_the_fermi_level_per_eV_per_atom_of_its_element": {"Sc 3d": 0.13, "Ir 5d": 0.2, "Zn 3d": 0.016, "Ga 4s": 0.019, "Ga 4p": 0.076}}, "ground_state": {"method": "r²SCAN", "program": "our DFT code", "energy_above_hull_meV_per_atom": 0, "magnetic_order": "none"}, "notes_on_the_results": {"notes": ["Within 1.5 eV of the Fermi level the density of states, per eV and atom and averaged over about 0.1 eV, is highest (1.27) at the lower end of that range. Within 1.5 eV of the Fermi level it is lowest (0.12) at +0.50 eV."]}, "run_times": {"this_property": ["Our DFT code, r²SCAN single point with density of states (8 atoms, 384 k-points, 2,475-point k-mesh for the density of states): 34 s on 4 vCPUs (AMD EPYC)."]}}